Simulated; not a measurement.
{"formula": "BiCuPtS3", "space_group": "P2_12_12_1", "property": "point defect", "of": {"defect": "Gd on Bi's site"}, "method": {"name": "HSE06 supercell at one k-point, with the atoms held where r²SCAN left them after a search in PBEsol, and corrected for its size, with the 4f electrons of Gd held in the core, as many as Gd³⁺ has", "program": "VASP 6.6.1, with our DFT code for the band gap and the permittivities, and pydefect 0.10.1 for the correction", "known_error": "This sort of defect wasn't checked systematically, but donors' levels deeper than 0.1 eV were 0.3 eV from measured ones on average, and anion vacancies' 0.5 eV; any level at which the 4f shell of Gd gains or loses an electron is missing, and so is any charge that needs one."}, "notes": ["Charges from +2 to −2 were calculated, in a supercell of 96 atoms whose images lie 12.6 Å apart. There, at one mean-value k-point, away from Γ, VASP relaxed 15 defect structures with PBEsol, and then, with r²SCAN, the best at each charge that the defect held. A relaxation stops, often at its first step in the second functional, once it is predicted to gain under 4 meV more in the first or 8 meV in the second, and that gain is counted. One that runs out of steps may have up to 50 meV left. The size correction (after Kumagai and Oba) uses a static permittivity of 26 to 30 by axis.", "The 4f electrons of Gd are held in the core, so any band edge, level or trapping that they would bring is left out.", "An electron that might trap itself beside it wasn't sought. Only the nearest neighbours are listed, so longer bonds may be left out.", "The remaining notes are on the crystal's structure and ground state.", "The ground state's band edges weren't searched for again with spin–orbit coupling, so its gap with that may be too wide. The ground state's two gaps alone don't show whether spin–orbit coupling has inverted the bands.", "r²SCAN puts Cu's and Ag's filled d levels too high, so such a compound's gap is typically 0.6 to 1.1 eV too narrow, and can close.", "With spin–orbit coupling a gap in r²SCAN is usually too narrow, unless the bands are inverted, so it needn't be nearer the real one than the gap without."], "values": {"host_band_gap_eV": 1.28, "stable_charges": [0], "transition_levels": []}, "structure": {"cell": {"a": 4.951, "b": 7.755, "c": 12.642}, "sites": [["Bi", "4a", 0.0901, 0.1191, 0.1307], ["Cu", "4a", 0.0226, 0.119, 0.4389], ["Pt", "4a", 0.0049, 0.6324, 0.7496], ["S", "4a", 0.2342, 0.6357, 0.9127], ["S", "4a", 0.2392, 0.1266, 0.9109], ["S", "4a", 0.2379, 0.3809, 0.704]], "relaxed_in": "r²SCAN", "starting_structure": "a calculated one from the Materials Project"}, "ground_state": {"method": "r²SCAN", "program": "our DFT code", "energy_above_hull_meV_per_atom": 0, "magnetic_order": "none"}, "notes_on_the_results": {"notes": ["VASP then ran HSE06 on one of the defect's structures and on the perfect cell, with the atoms held. Those are the states that were stable in r²SCAN or might become so, and the hybrid hasn't tested any other charge. The valence-band top is the perfect cell's highest level, moved by r²SCAN's step from its k-point to the true top, and the gap of 1.3 eV is HSE06's by our DFT code. These values leave out spin–orbit coupling, which narrows the ground state's gap by 0.21 eV.", "The defect is neutral at every Fermi level, with no level found in the gap. No positive state was found to be stable in the gap. No negative state was found to be stable in the gap.", "Counting from the valence-band top, the study from r²SCAN's energies, in the same gap, has no level in the gap.", "At a charge of 0, it has 4 S at 2.73 to 2.78 Å and 2 Pt at 3.10 Å, where Bi had 4 S at 2.68 to 2.88 Å and 2 Pt at 3.16 to 3.21 Å."]}, "run_times": {"this_property": ["Our DFT code, r²SCAN single point (24 atoms, 24 k-points): 28 s on 4 vCPUs (AMD EPYC).", "Our DFT code, HSE06 single point with band energies (24 atoms, 54 k-points, bands at 7 k-points): 7.6 min on 32 vCPUs (AMD EPYC).", "Our DFT code, r²SCAN single point with band energies (24 atoms, 48 k-points, bands at 4 k-points): 53 s on 4 vCPUs (AMD EPYC).", "Our DFT code, r²SCAN DFPT Γ-point phonons, permittivity and Born charges with their ground state (24 atoms, 96 k-points, 288-point k-mesh for the density and further k-points of its own for the field's response): 14 min on 16 vCPUs (AMD EPYC).", "pydefect, finite-size charge corrections, 12 runs: 2 to 3 s each on 4 vCPUs, summing to 30 s.", "Its runs, timed or not, include those on the perfect crystal, and the semilocal search for the defect's structures."]}}